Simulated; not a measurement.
{"material": "amorphous SiO₂/largely crystalline HfO₂ with an oxide layer of 75% Sc and 25% Bi", "family": "dipole layers between amorphous silica and largely crystalline hafnia", "design": {"dopant": "Bi", "codopant": "Sc", "share": 75}, "added_cations_1e14_per_cm2": {"Bi": 1.81, "Sc": 5.44}, "method": "Learned potentials made this structure. NEP89 quenched the two films, and PET-MAD relaxed them, and then, with every mass set to 25 u, melted the middle of the stack at 5000 K, held it at 3200 K for 4.5 ps, cooled it to 1400 K in 9 ps and then to 100 K, and relaxed it. r²SCAN at 500 eV (PAW, Γ point, dipole correction) then relaxed it for up to 12 steps, towards 0.12 eV/Å. Atoms tagged 0 stayed where the potentials put them, and those tagged 2 moved as one body. The undoped stacks' and crystalline oxides' values were calculated beforehand in the DFT code, with the same PAW files. A threshold shift is the vacuum step of a blank, which is the same stack with a layer of HfO₂, less this stack's.", "check_against_measurements": "This method missed its check: for six elements, differences between mean shifts were 0.32 V off, where 0.25 was allowed and predicting no change gives 0.44. That supports a large change's direction, and not its size. The other quantities are unchecked. No measured shift was compared for Bi. Measured with Sc alone, in other stacks: −0.05 V for a whole film of its oxide, with fixed charge taken out (Adachi et al., ECS Transactions 11(4), 157, 2007).", "limits": "There is no silicon channel, gate metal or fixed charge, and the layer was put at the interface by hand. The potentials have no explicit long-range electrostatics. PET-MAD's energies favour large dipoles more than r²SCAN's do, so it probably exaggerates differences between layers. The slab's free faces can set its gap. The melt's height is fixed by an assumed volume for each oxide, which the added thickness mostly repeats.", "note": "This is one small glass. Its step scatters from glass to glass by 0.6 to 1.2 V, depending on the layer, so only the mean of many is a prediction. A state's shares are as the DFT code divides it among the atoms, and another division would give other shares.", "zero_of_the_shifts": "The blank only adds HfO₂ to HfO₂, which should shift nothing, yet its vacuum step lies 0.26 ± 0.05 V from that of the stack with no layer, for an unknown cause. So the zero of these shifts is unsure by about that much, and those from the blank were mostly more negative than the measured ones.", "threshold_shift_of_all_cells_V": {"mean": -0.292, "standard_error": 0.066, "cells": 126, "mean_from_the_stack_with_no_layer": -0.022}, "r2SCAN": {"vacuum_step_hafnia_less_silica_eV": -0.69, "slab_gap_eV": 3.661, "highest_filled_state_shares": {"O": 0.95, "Si": 0.0, "Hf": 0.05, "Sc": 0.0, "Bi": 0.0}, "lowest_empty_state_shares": {"O": 0.41, "Si": 0.01, "Hf": 0.04, "Sc": 0.07, "Bi": 0.47}, "threshold_shift_V": -0.937, "largest_force_left_eV_per_angstrom": 0.099, "dopants": {"Bi": {"effective_coordination_number": 3.17, "oxygen_bond_angstrom": 2.199, "share_of_its_oxygens_on_Si": 0.17, "share_of_its_oxygens_on_Hf": 0.5}, "Sc": {"effective_coordination_number": 4.71, "oxygen_bond_angstrom": 2.048, "share_of_its_oxygens_on_Si": 0.35, "share_of_its_oxygens_on_Hf": 0.58}}, "Si_O_Si_bridges": 43, "oxygens_on_one_Si": 10, "O_O_bonds": 0}, "structure_from_the_learned_potentials": {"cell_angstrom": [10.5, 10.5, 29.0], "elements": "O O O Si O Si Si Si O O O O O O Si O Si Si O O O O O O Si O Si O O Si Si Si O Si O O O Si Si O O O O O O O O Si O O O Si O Si O O O O O O Si O Si O Si O Si O Si O Si O O O O O O O Hf O O O O O O Hf Hf Hf O Hf O Hf O O Hf O O O O O O O O O O Hf O O Hf O O O O Hf O Hf Hf O O O O Hf O Hf O O Hf O O O Hf Hf O O Hf Hf Hf Hf O Hf Hf O O Hf Sc O O O O O O O Sc Sc Sc Bi Sc O O O Bi Sc O O", "tags": "10100011111111100111100011000101010111110011101110101110000000100111000011211211212212221111122212121121122211221111222221211221111121222221222111111111111111111111", "positions_angstrom": [[3.905, 10.018, 12.104], [4.009, 0.845, 5.834], [0.764, 3.596, 12.416], [4.506, 9.771, 5.949], [3.148, 3.468, 6.301], [2.521, 4.906, 6.898], [3.479, 5.086, 9.849], [9.05, 2.978, 9.321], [8.88, 10.312, 12.476], [8.568, 7.714, 12.575], [8.768, 4.613, 12.148], [0.293, 6.158, 11.934], [4.198, 6.308, 10.583], [7.003, 6.456, 14.24], [7.529, 0.096, 13.35], [4.399, 2.02, 8.194], [7.486, 9.611, 6.14], [4.012, 2.352, 9.774], [7.039, 9.127, 14.086], [2.457, 2.252, 10.391], [6.06, 7.631, 11.877], [7.993, 0.663, 5.999], [10.472, 0.589, 6.383], [8.596, 8.468, 5.726], [5.176, 0.006, 11.268], [6.853, 5.6, 10.485], [9.773, 7.464, 6.282], [3.448, 8.718, 5.238], [9.188, 4.302, 8.411], [1.307, 3.334, 10.839], [3.411, 1.947, 6.896], [7.065, 7.675, 13.18], [0.634, 7.739, 5.392], [10.225, 4.9, 12.764], [2.069, 1.305, 7.555], [10.466, 2.853, 10.099], [2.567, 7.525, 12.369], [9.368, 8.915, 11.858], [3.656, 9.162, 16.191], [7.787, 3.123, 10.315], [2.666, 6.396, 6.19], [0.243, 10.16, 8.779], [9.225, 8.726, 10.255], [4.472, 3.852, 10.101], [10.147, 5.126, 14.368], [9.349, 5.873, 6.209], [5.731, 9.694, 9.964], [1.231, 7.404, 11.566], [1.144, 7.774, 9.968], [8.902, 1.745, 8.277], [4.915, 1.466, 10.69], [9.834, 4.478, 6.923], [2.797, 8.683, 14.959], [7.355, 4.307, 11.376], [1.988, 4.768, 10.431], [1.863, 9.152, 7.078], [10.144, 7.732, 7.859], [6.03, 9.548, 5.367], [9.42, 3.087, 6.117], [0.948, 4.583, 7.071], [9.185, 1.55, 6.677], [3.348, 5.159, 8.255], [5.745, 6.787, 10.452], [7.209, 9.273, 7.703], [2.166, 7.961, 5.963], [6.366, 0.328, 12.306], [10.456, 8.596, 9.187], [6.278, 3.963, 12.503], [1.078, 0.036, 7.439], [4.611, 9.432, 7.546], [5.838, 8.989, 8.501], [5.655, 7.423, 8.889], [0.648, 2.57, 18.24], [5.06, 8.286, 16.29], [1.73, 4.264, 23.71], [5.902, 0.869, 20.002], [5.855, 5.99, 18.141], [4.169, 0.755, 23.76], [9.877, 0.805, 18.273], [5.899, 4.243, 20.113], [1.766, 2.517, 21.753], [8.583, 2.646, 17.997], [1.729, 0.764, 23.706], [6.982, 7.758, 23.711], [0.706, 0.706, 20.027], [5.607, 4.258, 22.237], [0.359, 4.26, 22.235], [8.275, 6.007, 23.335], [0.592, 4.364, 20.133], [7.288, 2.554, 19.679], [8.595, 5.752, 17.858], [1.951, 5.976, 19.589], [3.158, 7.658, 19.836], [4.172, 4.257, 23.761], [5.607, 0.756, 22.238], [9.42, 0.76, 23.762], [6.073, 2.666, 18.023], [1.768, 9.508, 21.752], [8.362, 7.727, 19.649], [9.423, 4.259, 23.76], [0.445, 9.493, 18.081], [0.595, 7.725, 20.012], [9.738, 2.511, 21.945], [3.207, 0.524, 19.409], [9.713, 1.298, 16.231], [8.273, 9.506, 23.336], [9.743, 9.512, 21.947], [4.49, 2.506, 21.947], [7.245, 9.563, 19.684], [4.212, 5.049, 14.925], [7.017, 6.009, 21.751], [9.741, 6.009, 21.941], [5.587, 2.683, 15.286], [7.465, 2.2, 16.151], [5.887, 7.662, 20.13], [9.868, 4.258, 18.561], [8.272, 2.508, 23.337], [4.492, 9.506, 21.944], [7.018, 9.503, 21.754], [6.982, 4.261, 23.707], [1.731, 7.757, 23.704], [4.864, 0.967, 18.113], [1.768, 6.005, 21.748], [9.692, 7.775, 18.147], [3.878, 0.319, 16.236], [4.492, 6.006, 21.944], [0.356, 0.762, 22.237], [5.733, 9.393, 18.364], [3.556, 2.556, 18.028], [3.294, 5.859, 17.806], [1.911, 9.398, 19.528], [2.155, 2.385, 19.57], [9.423, 7.757, 23.757], [8.451, 0.813, 19.8], [0.359, 7.758, 22.232], [5.61, 7.756, 22.237], [3.023, 6.006, 23.333], [3.022, 2.508, 23.336], [4.172, 7.756, 23.761], [7.228, 5.964, 19.614], [3.023, 9.505, 23.335], [7.015, 2.507, 21.754], [6.979, 0.757, 23.707], [4.631, 7.6, 18.428], [0.437, 1.96, 14.813], [7.672, 4.159, 15.584], [3.041, 8.855, 17.679], [7.859, 1.264, 14.359], [3.09, 4.254, 19.853], [8.742, 7.785, 16.282], [8.422, 9.611, 17.972], [0.448, 8.777, 12.227], [6.01, 4.494, 14.369], [2.387, 9.381, 13.172], [4.606, 4.261, 18.498], [2.424, 5.362, 15.747], [7.011, 9.122, 16.436], [6.513, 0.516, 16.683], [2.06, 3.124, 15.429], [8.438, 4.28, 19.982], [3.7, 1.872, 14.63], [8.604, 5.906, 15.563], [0.561, 5.974, 18.029], [1.589, 0.676, 14.039]]}, "structure_after_r2SCAN": {"cell_angstrom": [10.5, 10.5, 29.0], "elements": "O O O Si O Si Si Si O O O O O O Si O Si Si O O O O O O Si O Si O O Si Si Si O Si O O O Si Si O O O O O O O O Si O O O Si O Si O O O O O O Si O Si O Si O Si O Si O Si O O O O O O O Hf O O O O O O Hf Hf Hf O Hf O Hf O O Hf O O O O O O O O O O Hf O O Hf O O O O Hf O Hf Hf O O O O Hf O Hf O O Hf O O O Hf Hf O O Hf Hf Hf Hf O Hf Hf O O Hf Sc O O O O O O O Sc Sc Sc Bi Sc O O O Bi Sc O O", "tags": "10100011111111100111100011000101010111110011101110101110000000100111000011211211212212221111122212121121122211221111222221211221111121222221222111111111111111111111", "positions_angstrom": [[4.109, 9.892, 12.163], [4.009, 0.845, 5.834], [0.78, 3.52, 12.353], [4.506, 9.771, 5.949], [3.148, 3.468, 6.301], [2.521, 4.906, 6.898], [3.532, 5.051, 9.84], [9.068, 2.97, 9.301], [9.035, 10.256, 12.334], [8.666, 7.637, 12.544], [8.791, 4.584, 12.113], [0.322, 6.086, 11.768], [4.275, 6.249, 10.577], [7.027, 6.462, 14.149], [7.695, 0.118, 13.172], [4.399, 2.02, 8.194], [7.486, 9.611, 6.14], [4.019, 2.319, 9.764], [7.171, 9.164, 13.916], [2.46, 2.208, 10.338], [6.156, 7.643, 11.785], [7.993, 0.663, 5.999], [10.472, 0.589, 6.383], [8.596, 8.468, 5.726], [5.268, -0.012, 11.254], [6.931, 5.588, 10.41], [9.773, 7.464, 6.282], [3.448, 8.718, 5.238], [9.188, 4.302, 8.411], [1.337, 3.298, 10.782], [3.411, 1.947, 6.896], [7.142, 7.667, 13.091], [0.634, 7.739, 5.392], [10.274, 4.86, 12.654], [2.069, 1.305, 7.555], [10.495, 2.844, 10.041], [2.647, 7.398, 12.249], [9.47, 8.816, 11.804], [3.86, 9.049, 15.892], [7.807, 3.082, 10.285], [2.666, 6.396, 6.19], [0.243, 10.16, 8.779], [9.279, 8.62, 10.217], [4.509, 3.808, 10.076], [10.293, 5.114, 14.243], [9.349, 5.873, 6.209], [5.781, 9.725, 9.923], [1.307, 7.316, 11.459], [1.237, 7.764, 9.879], [8.902, 1.745, 8.277], [4.851, 1.427, 10.728], [9.834, 4.478, 6.923], [2.829, 8.5, 14.823], [7.393, 4.288, 11.307], [2.044, 4.725, 10.419], [1.863, 9.152, 7.078], [10.144, 7.732, 7.859], [6.03, 9.548, 5.367], [9.42, 3.087, 6.117], [0.948, 4.583, 7.071], [9.185, 1.55, 6.677], [3.348, 5.159, 8.255], [5.804, 6.754, 10.413], [7.209, 9.273, 7.703], [2.166, 7.961, 5.963], [6.532, 0.395, 12.153], [10.509, 8.579, 9.162], [6.283, 3.93, 12.376], [1.078, 0.036, 7.439], [4.611, 9.432, 7.546], [5.838, 8.989, 8.501], [5.655, 7.423, 8.889], [0.929, 2.42, 17.875], [5.253, 8.166, 15.923], [2.068, 4.099, 23.325], [6.218, 0.698, 19.617], [6.151, 5.837, 17.732], [4.507, 0.59, 23.375], [10.169, 0.65, 17.9], [6.212, 4.105, 19.722], [2.104, 2.352, 21.368], [8.864, 2.532, 17.636], [2.067, 0.599, 23.321], [7.32, 7.593, 23.326], [1.023, 0.552, 19.652], [5.945, 4.093, 21.852], [0.697, 4.095, 21.849], [8.613, 5.842, 22.949], [0.923, 4.197, 19.744], [7.595, 2.417, 19.318], [8.883, 5.629, 17.516], [2.266, 5.83, 19.211], [3.475, 7.485, 19.495], [4.51, 4.092, 23.376], [5.945, 0.591, 21.852], [9.758, 0.594, 23.377], [6.343, 2.518, 17.696], [2.106, 9.343, 21.367], [8.667, 7.594, 19.28], [9.761, 4.094, 23.375], [0.753, 9.354, 17.708], [0.907, 7.573, 19.62], [10.076, 2.346, 21.559], [3.515, 0.401, 19.07], [9.958, 1.153, 15.897], [8.611, 9.341, 22.951], [10.081, 9.347, 21.562], [4.828, 2.341, 21.562], [7.563, 9.441, 19.315], [4.19, 4.832, 14.509], [7.355, 5.844, 21.366], [10.079, 5.844, 21.556], [5.716, 2.633, 15.119], [7.656, 2.157, 15.889], [6.196, 7.488, 19.742], [10.173, 4.108, 18.198], [8.61, 2.344, 22.952], [4.83, 9.34, 21.559], [7.356, 9.338, 21.368], [7.32, 4.096, 23.322], [2.069, 7.592, 23.319], [5.133, 0.816, 17.742], [2.106, 5.84, 21.363], [9.997, 7.666, 17.801], [4.108, 0.19, 15.874], [4.83, 5.841, 21.559], [0.694, 0.597, 21.852], [6.059, 9.215, 17.984], [3.828, 2.401, 17.625], [3.564, 5.733, 17.423], [2.222, 9.263, 19.172], [2.445, 2.244, 19.188], [9.761, 7.592, 23.372], [8.771, 0.696, 19.448], [0.697, 7.593, 21.847], [5.948, 7.591, 21.852], [3.361, 5.841, 22.948], [3.36, 2.343, 22.95], [4.51, 7.591, 23.376], [7.527, 5.817, 19.229], [3.361, 9.34, 22.95], [7.353, 2.342, 21.369], [7.317, 0.592, 23.322], [4.921, 7.442, 18.07], [0.56, 1.896, 14.458], [7.8, 4.098, 15.34], [3.35, 8.77, 17.42], [8.089, 1.352, 14.07], [3.413, 4.104, 19.46], [8.969, 7.711, 15.979], [8.732, 9.51, 17.632], [0.545, 8.673, 12.159], [6.085, 4.473, 14.228], [2.484, 9.278, 13.067], [4.896, 4.107, 18.1], [2.483, 5.336, 15.432], [7.239, 9.011, 16.151], [6.765, 0.405, 16.335], [2.087, 3.105, 15.153], [8.76, 4.14, 19.621], [3.816, 1.922, 14.397], [8.721, 5.84, 15.36], [0.856, 5.822, 17.645], [1.781, 0.628, 13.76]]}, "run_times": ["melt and quench of 2 cells with the learned potential PET-MAD, 64 runs (164 atoms): 3,296 to 5,388 s each on 4 vCPUs (AMD EPYC).", "r²SCAN relaxation, 126 runs (164 atoms): 92 to 1,962 s each on 16 vCPUs (AMD EPYC, Intel Xeon).", "HSE06 single point, 4 runs (164 atoms): 405 to 858 s each on 16 vCPUs (AMD EPYC, Intel Xeon)."]}